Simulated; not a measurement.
{"formula": "Rb2NaMnO4", "space_group": "P2_1/m", "property": "Bader charges", "method": {"name": "r²SCAN+U (U = 1.7 eV on Mn), with Bader's analysis of the density", "program": "our DFT code", "known_error": "In our tests on over 100 crystals, our DFT code's and VASP's mean charges of an element differed by 0.01 e in the median, and by about 0.3 e at most, in perchlorates, where our DFT code's match a calculation with all the electrons."}, "notes": ["A Bader charge is not an oxidation state: in a salt it's usually smaller, and in an alloy it also counts how the atoms share the space.", "Our own script averages the atoms' charges, and gives any maximum of the density on a bond between two like atoms of a non-metal or metalloid to those atoms.", "The remaining notes are on the crystal's structure and ground state.", "In our tests on oxides, the gap in r²SCAN with a U missed measured ones by 0.5 eV on average, and was about as often too wide as too narrow.", "r²SCAN+U can choose the wrong magnetic order, or give one to a crystal that really has none."], "caution": "The crystal's structure or ground state is in some doubt; see the notes after the results.", "values": {"mean_charges_e": {"Rb": 0.86, "Na": 0.88, "Mn": 1.93, "O": -1.13}, "mean_basin_volumes_Å3": {"Rb": 25.6, "Na": 8.2, "Mn": 7.7, "O": 17.8}}, "structure": {"cell": {"a": 5.903, "b": 5.963, "c": 7.869, "beta": 92.45}, "sites": [["Rb", "2e", 0.1298, 0.25, 0.1749], ["Rb", "2e", 0.6953, 0.25, 0.489], ["Na", "2e", 0.6205, 0.25, 0.9702], ["Mn", "2e", 0.2015, 0.25, 0.7446], ["O", "2e", 0.2002, 0.25, 0.5307], ["O", "2e", 0.9338, 0.25, 0.8145], ["O", "4f", 0.3423, 0.0218, 0.8242]], "relaxed_in": "r²SCAN+U (U = 1.7 eV on Mn)", "starting_structure": "a measured one from the Crystallography Open Database"}, "ground_state": {"method": "r²SCAN+U", "program": "our DFT code", "energy_above_hull_meV_per_atom": 0, "magnetic_order": "ferromagnetic", "kind_of_order_is_decided_in_this_method": false}, "notes_on_the_results": {"notes": ["The remaining notes are on the crystal's structure and ground state.", "The magnetic order is undecided, since the lowest states are too close to rank with confidence.", "The gap depends on the order: in r²SCAN+U and on the same k-points, another state, with opposed spins and no net moment, has a gap that is 0.18 eV wider."]}, "run_times": {"this_property": ["Our DFT code, r²SCAN+U single point with Bader charges (16 atoms, 160 k-points, spin-polarised): 31 s on 16 vCPUs (AMD EPYC)."]}}